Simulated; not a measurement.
{"film": "amorphous In–Ga–Zn oxide (In:Ga:Zn = 2:2:1)", "defect": "one added F", "series": "Added F atoms in amorphous In–Ga–Zn oxide (In:Ga:Zn = 2:2:1), from site to site", "method": "Plane-wave PAW DFT in our DFT code, at the one k-point (¼, ¼, ¼) and at the film's own fixed lattice. r²SCAN found the structures, with the middle of a smooth cutoff at 330 eV in the searches and then at 540 eV. HSE06, DD-PBE0 and HISS are single points at those structures, at 510 eV. DD-PBE0 has 1/ε∞ = 0.278 of exact exchange, by the film's calculated ε∞, and HISS is a double range-separated hybrid. An even number of electrons was relaxed without spin, and then tested for a lower magnetic state in r²SCAN, but not in the hybrids. \"HSE06, relaxed\" is no single point, but has each structure converged again in HSE06. At each charge DFT relaxed starting structures about the site. Where a first round of those gave a form of the wanted sort, with an even number of electrons, a learned potential proposed more. The lowest form of that sort was taken, which needn't be the lowest in the cell. Where hops were searched, it then settled, step by step, into any lower minimum that it reaches with its charge kept, either over less than 0.2 eV or, if that minimum is no hop away, by a way no higher than its lowest hop. The film wasn't annealed about it. Only the ion F⁻ was searched, between the film's atoms or in the place of an O that it pushes out. The first starts lay within about 3.5 Å of the chosen O, and were followed wherever they relaxed to. A formation energy has the Fermi level at the same method's conduction edge, counts F from ½F₂ at rest, and has Kumagai and Oba's correction for a charge's images. The edges are from a 2×2×2 mesh through Γ. Electrons that spread over more than a quarter of the atoms are the band's, and give no value. Atoms' charges and spins, lengths and harmonic wavenumbers are r²SCAN's, the last with all but the defect's own atoms held. A free energy adds the ideal gases, those atoms' modes and an O₂'s spin states, less the chosen O's three modes for each O of the film that those atoms include or replace, and no other change in the film's vibrations or edges. To see whether the glass itself had relaxed, each of r²SCAN's forms was undone and relaxed, which can miss a gain. A form one hop away wasn't, and may include one. It's the end of a hop that was recorded, and others may end lower. In, Ga and Zn count as bonded to O, F or N within 2.65, 2.35 and 2.5 Å, and to Cl within 0.35 more. Two anions are bonded within 2.1 Å, or 2.3 with Cl. A metal's count of O leaves out an added O₂. Its bond to O is broken or made if it passes that length by 0.15 Å on both sides. Coordinates are in Å from the middle of the defect's anions, or from the O that has most of a lone hole, as are a form's distances to the chosen site and to other forms. The film's change leaves out any atom that is added or taken out, with its bonds.", "film's_making": "The film is modelled by 8 cubic, periodic and stoichiometric cells of 168 atoms, with no surface and no hydrogen of their own. A learned potential cooled each from a melt, at 10 K/ps from 1,900 to 700 K, at no pressure. r²SCAN relaxed the cells to zero pressure, though a cube keeps a shear stress of about 1 GPa, and aged them: it put a vacancy (neutral, and +2) or a proton at each O, or a hydride beside each metal atom, relaxed, undid that and relaxed again, and kept any form that was over 0.04 eV lower with no O–O or metal–metal bond. A wider search can still find lower ones. A sputtered or ALD film isn't made so, and its structure may differ.", "known_errors": "At 30 sites of ten such defects in three compositions, r²SCAN's search was repeated with up to twice the starts and other random shakes. Of their 55 forms, 51 kept their energy within 0.05 eV. The other four differed by 0.3 to 0.5 eV (20 to 35% of r²SCAN's mean gap), two each way, so a search can miss a lower form. In cells four times as large, relaxed again in r²SCAN at the lower cutoff and with no new search, 55 formation energies moved by 0.13 eV, and 39 levels by 0.12 (root mean squares; both about 9% of that gap). Those of charged added O, of two holes and of two trapped electrons moved by up to 0.5. At the same structures, 16 r²SCAN levels differed in VASP by 0.04 eV, and 47 formation energies by 0.08 (root mean squares; 3 and 6% of that gap).", "lab_check": "No energy or level of this defect in an amorphous film was compared with a measurement, so those and their trends with composition are unchecked. In crystals, the enthalpies of making ZnF₂ and GaF₃ from their metals' oxides and F₂, with O₂ given off, were compared with measured ones, at 298 K and with r²SCAN's harmonic modes. HSE06's were 2.5% off (0.05 eV for each F; a root mean square), within our bar of 0.2 eV, r²SCAN's and DD-PBE0's 3%, and HISS's 6%. HSE06's gap of amorphous InGaZnO₄ is 21% under measured ones, and DD-PBE0's and HISS's are 8 to 9% over.", "cell": {"atoms": "In28 Ga28 Zn14 O98", "side_Å": 12.82, "film's_density_g/cm³": 5.88}, "site": "cell 5, site 118, an O that was chosen at random, apart from its cell's others", "cell's_gap_eV": {"r²SCAN": 1.34, "HSE06": 2.47, "DD-PBE0": 3.44, "HISS": 3.39, "HSE06, relaxed": 2.51}, "calculated_static_permittivity_in_the_correction": 12.5, "charges": [{"charge": "−1", "starting_structures": "45", "it_is": "a fluoride ion", "its_anions": [{"atom": "F", "its_metals_(and_how_many_O_each_has)": "Zn at 2.00 Å (3 O), In at 2.20 Å (5 O), In at 2.47 Å (5 O)", "Bader_charge_e": -0.8}], "from_the_chosen_site_Å": 5.22, "film's_change": {"furthest_move": "O by 3.33 Å", "move_over_0.5_Å": "2 O, 1 Zn and 1 Ga", "bonds_broken": "2 In–O and 3 Zn–O", "bonds_made": "4 In–O, 1 Ga–O and 2 Zn–O"}, "atoms_within_3.5_Å_xyz": "F 0.00 0.00 0.00; Zn 0.56 1.92 -0.04; In -0.83 -0.44 1.99; In 2.19 -1.04 0.48; O 0.67 -1.87 1.72; O 2.41 -0.18 -1.42; O -2.01 0.86 -1.91; O -0.92 2.73 0.79; O 2.37 1.77 0.52; O 0.58 0.89 2.84; O 0.54 2.28 -1.99; Zn 1.18 0.31 -2.89; O -2.59 -1.64 1.20; Zn -1.65 -0.88 -2.79; O 0.15 -1.48 -3.13; O -2.50 0.89 2.26", "its_own_atoms'_wavenumbers_cm⁻¹": [375, 275, 200], "formation_energy_eV": {"r²SCAN": -3.23, "HSE06": -3.12, "DD-PBE0": -3.57, "HISS": -3.73, "HSE06, relaxed": -3.18}, "of_which_the_images'_correction_in_r²SCAN_eV": 0.05, "to_add_for_a_free_energy_eV": {"against": "1 bar of F₂", "100 °C": 0.33}}], "notes": ["At charge −1, this is the form into which it settled while its hops were searched, 0.42 eV under the first search's lowest in r²SCAN.", "At charge −1, the film doesn't go back once the defect is undone, but in r²SCAN stays 0.39 eV over where it began."], "note_on_the_runs": "A run of rough relaxations has up to four, with the time of all and the steps of the longest.", "run_times": ["rough r²SCAN relaxations of a search, in our DFT code, 15 runs (168 to 169 atoms): 80 to 1,813 s each on 4 vCPUs (AMD EPYC, Intel Xeon).", "relaxations with a learned potential, and not DFT (169 atoms): 7 s on one shared H100.", "r²SCAN relaxation and single point, in our DFT code, 4 runs (168 to 169 atoms): 196 to 612 s each on 8 vCPUs (AMD EPYC, Intel Xeon).", "single points in HSE06, DD-PBE0, HISS, with the search for lower states, in our DFT code, 2 runs (169 atoms): 51 to 60 s each on one H100.", "HSE06 relaxation and single point, in our DFT code, 2 runs (169 atoms): 30 to 48 s each on one H100.", "r²SCAN force constants by finite differences, in our DFT code, 3 runs (168 to 169 atoms): 161 to 275 s each on 8 vCPUs (AMD EPYC).", "the molecule F₂ in each method, with its modes, in our DFT code (2 atoms): 147 s on 8 vCPUs (AMD EPYC).", "rough r²SCAN relaxations of a search, in our DFT code (168 atoms): 48 s on 8 vCPUs (AMD EPYC).", "single points in HSE06, DD-PBE0, HISS, with the search for lower states, in our DFT code (168 atoms): 37 s on one H200.", "HSE06 relaxation and single point, in our DFT code (168 atoms): 19 s on one H200.", "single points in r²SCAN, HSE06, DD-PBE0, HISS, with the search for lower states, in our DFT code (168 atoms): 125 s on one H200.", "single points in HSE06, with the search for lower states, in our DFT code (168 atoms): 35 s on one H200."]}